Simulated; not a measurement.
{"formula": "HgCdSe2", "space_group": "I-42d", "property": "band gap under pressure", "method": {"name": "r²SCAN+rVV10, from cells of slightly less and more volume with the shape and atoms relaxed, at 0 K", "program": "dft", "known_error": "In our tests of r²SCAN on nine mostly stiff crystals without moments, the gap's dE/d ln V was on average 1.0 eV from the measured one and its dE/dP 7 meV per GPa, though a soft crystal's error per GPa can be many times that."}, "notes": ["The remaining notes are on the crystal's structure and ground state.", "The ground state's two gaps alone don't show whether spin–orbit coupling has inverted the bands."], "caution": "Some of these results are doubtful; see the notes after them.", "structure": {"cell": {"a": 6.117, "c": 12.268}, "sites": [["Hg", "4a", 0, 0, 0], ["Cd", "4b", 0, 0, 0.5], ["Se", "8d", 0.2531, 0.25, 0.125]], "relaxed_in": "r²SCAN+rVV10", "starting_structure": "a calculated one from the Alexandria database"}, "values": {"gap_slope_with_pressure_meV_per_GPa": 32.1, "gap_slope_with_log_volume_eV": -1.72, "least_direct_gap_slope_with_log_volume_eV": -1.72, "hydrostatic_bulk_modulus_GPa": 53.8}, "ground_state": {"method": "r²SCAN+rVV10", "program": "dft", "energy_above_hull_meV_per_atom": 17, "band_gap_eV": 0.16, "band_gap_with_spin_orbit_eV": 0.06, "magnetic_order": "none"}, "notes_on_the_results": {"notes": ["With 1% less and more volume (steps of 0.01 in ln V), and the shape and atoms relaxed, the pressure changes by +0.55 and −0.52 GPa, which is a bulk modulus of 53.8 GPa. Each 1% of volume changes a by 0.34% and c by 0.32%.", "The r²SCAN+rVV10 gap changes by +17 meV when squeezed and by −18 meV when stretched, so dE/d ln V is −1.72 eV and dE/dP is 32.1 meV per GPa.", "The gap stays direct, so the least direct gap has nearly the same slope.", "Spin–orbit coupling more than halves the gap in r²SCAN+rVV10, so these values, which leave it out, may be far off.", "The remaining notes are on the crystal's structure and ground state.", "In r²SCAN+rVV10, a gap as narrow as this crystal's is often half the real one, or less."]}, "run_times": {"this_property": ["r²SCAN+rVV10 relaxation in a fixed cell, 5 runs (8 atoms, 200 k-points, 1 step): 7 to 9 s each on 16 vCPUs (AMD EPYC), summing to 41 s.", "r²SCAN+rVV10 single point with band energies, 2 runs (8 atoms, 5×5×5 k-mesh): 33 s (bands at 61 k-points) and 34 s (bands at 70 k-points) on 4 vCPUs (AMD EPYC).", "r²SCAN+rVV10 single point with band energies (8 atoms, 5×5×5 k-mesh, bands at 70 k-points): 11 s on 16 vCPUs (AMD EPYC).", "Together these used 18 vCPU-minutes."]}}